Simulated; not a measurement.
{"material": "amorphous Zr₆₃Ti₂₇Al₁₀", "nominal_atomic_percent": {"Al": 10.0, "Ti": 27.0, "Zr": 63.0}, "how_its_cells_were_made": "The learned potential PET-MAD-S 1.6 cooled 6 melts of about 100 atoms (starting temperature 2200 to 2400 K) at 25 to 74 K/ps, with its pressure corrected to DFT's, to 45% of their starting temperature, and then to 300 K in a few ps. VASP, in r²SCAN at one k-point, without spin, then relaxed each glass's atoms and volume at 0 K. So fast a quench leaves more disorder than a real glass has, and the composition may really crystallise or unmix.", "cell": "Number 4 of 6. One cell's values scatter about the glass's.", "atoms_in_the_cell": {"Al": 10, "Ti": 27, "Zr": 63}, "structure": {"method": "A learned potential's quench, relaxed in r²SCAN by VASP.", "cubic_cell_side_angstrom": 12.796, "positions_angstrom": {"Al": [[12.78, 6.19, 4.83], [3.78, 9.45, 10.64], [5.28, 1.41, 9.79], [10.93, 2.61, 2.99], [3.03, 11.45, 9.06], [1.83, 4.35, 8.8], [9.16, 3.84, 7.17], [2.6, 12.63, 1.25], [0.39, 12.31, 5.21], [11.32, 8.47, 9.04]], "Ti": [[0.97, 9.65, 9.66], [2.2, 4.99, 5.84], [9.23, 4.87, 2.01], [1.64, 3.89, 11.66], [7.36, 2.99, 10.61], [10.08, 10.03, 1.78], [0.59, 3.35, 4.32], [9.05, 7.53, 10.15], [5.22, 7.17, 10.1], [9.65, 1.27, 11.14], [11.97, 10.0, 4.07], [7.09, 2.16, 7.82], [10.63, 11.48, 6.2], [1.99, 11.48, 11.57], [8.78, 9.66, 7.96], [6.14, 1.6, 4.86], [4.13, 8.24, 2.73], [2.74, 11.18, 6.31], [0.95, 1.29, 12.37], [6.65, 4.15, 6.07], [7.13, 3.99, 3.66], [8.89, 3.46, 12.65], [8.7, 2.08, 5.14], [12.08, 5.08, 2.35], [9.8, 6.3, 7.96], [0.83, 6.18, 0.23], [7.06, 4.93, 8.74]], "Zr": [[4.77, 6.23, 4.95], [10.52, 12.54, 3.68], [3.73, 5.6, 0.29], [6.92, 9.52, 10.6], [11.65, 3.15, 0.08], [1.86, 3.1, 1.69], [9.84, 10.24, 11.46], [5.4, 8.12, 0.08], [7.11, 9.0, 2.78], [2.28, 5.91, 3.0], [2.42, 8.86, 0.38], [12.21, 5.85, 10.17], [7.6, 12.16, 3.28], [10.64, 6.18, 12.73], [2.93, 0.79, 4.33], [8.28, 1.92, 2.18], [2.16, 10.63, 3.41], [4.76, 11.94, 11.41], [2.36, 6.86, 10.57], [0.26, 0.79, 2.59], [0.74, 7.06, 7.75], [11.44, 1.72, 5.88], [12.06, 4.39, 7.22], [7.66, 12.36, 9.72], [3.42, 8.69, 7.89], [5.19, 0.94, 2.17], [8.58, 9.82, 5.0], [3.84, 2.0, 12.38], [10.81, 7.98, 5.99], [7.96, 6.71, 5.18], [2.42, 1.48, 9.81], [2.15, 8.11, 5.17], [0.18, 9.87, 6.88], [7.87, 12.42, 6.52], [7.23, 5.75, 11.67], [10.08, 7.38, 3.02], [0.24, 8.12, 2.38], [6.03, 3.64, 0.86], [0.06, 10.97, 1.19], [6.35, 6.24, 2.35], [9.84, 1.3, 8.35], [4.25, 5.97, 7.87], [9.8, 4.14, 9.95], [12.08, 12.2, 11.22], [4.17, 3.56, 3.72], [12.36, 8.61, 12.04], [10.75, 11.25, 8.91], [5.72, 10.62, 8.05], [6.96, 7.64, 7.87], [4.55, 4.28, 10.41], [0.45, 12.46, 8.18], [7.71, 11.12, 0.47], [4.83, 10.77, 1.52], [12.37, 2.38, 9.72], [10.36, 0.18, 0.83], [8.45, 8.09, 0.28], [1.53, 1.98, 6.82], [4.41, 0.41, 7.23], [4.25, 3.17, 7.28], [5.11, 11.64, 4.62], [5.48, 8.98, 5.45], [6.88, 0.99, 12.44], [10.23, 4.76, 4.73]]}}, "density": {"method": "The volume that VASP's r²SCAN gave after the learned potential's quench.", "known_error": "Against 31 measured amorphous metals it was 3% high on average, and its root-mean-square error in a change was 9%.", "g_per_cm3": 5.79}, "resistivity": {"method": "Calculated by the Kubo–Greenwood formula, in r²SCAN without spin, by our plane-wave PAW DFT code, at 500 eV on a shifted 3×3×3 mesh. The formula's delta function is broadened to a half-width of 0.1 eV at 1/e of its height. The conductivity is averaged over the axes. The structure is VASP's relaxed one, with no thermal motion, so the temperature enters only by the Fermi function. Spin–orbit coupling, localisation beyond the cell, and a real sample's impurities, voids and surfaces are left out.", "known_error": "It narrowly missed our bar on 93 measured amorphous metals with under 40% of Mn, Fe and Co. It was about 10% low on average, and the root-mean-square error of the logarithm was 26% (32% among films), against 53% for one constant. By a split made afterwards, the 71 that are based on transition metals give 21% against 28%, with 83% of clearly different pairs in the right order, where our bar is 85%. All ten that measure over 300 µΩ cm came out at 0.4 to 0.7 of that. Only one of the 93 held nitrogen, and none was a boride or phosphide of an early transition metal.", "at_300_k_microohm_cm": 156.0, "at_other_broadenings_microohm_cm": {"0.05 eV": 153.0, "0.2 eV": 155.0, "0.4 eV": 152.0}, "notes_on_the_results": {"cautions": ["Among the checked alloys that were calculated at 100 to 200 µΩ cm, one constant did as well as this method (22%), so a small difference from another such alloy may not be real."]}}, "density_of_states": {"method": "Our sums over the same levels, in r²SCAN without spin, by our plane-wave PAW DFT code, each broadened by exp(−x²/s²) with s = 0.15 eV, and counting both spins.", "known_error": "It wasn't checked against measurements. A measured Sommerfeld coefficient is larger than the bare one, by the electrons' coupling to vibrations and spins.", "at_the_fermi_level_per_ev_and_atom": 1.2}, "run_times": ["r²SCAN ground state and Kubo–Greenwood sums in our DFT code (100 atoms): 383 s on 16 vCPUs (AMD EPYC)."]}